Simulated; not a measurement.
{"formula": "NaNpW2O8", "space_group": "I-4", "property": "electric field gradients and quadrupole couplings", "method": {"name": "r²SCAN+U (U = 1 eV on Np and 3 eV on W)", "program": "dft", "known_error": "In our tests on 74 crystals, none a known magnet or with a U, 83 quadrupole couplings lay typically 10% from the measured ones, but small ones can be far off, and in four salts with nearly degenerate d orbitals Fe's Mössbauer splittings were mostly 1.6 to 3 times too large."}, "notes": ["The gradients are for atoms at rest. Vzz is the tensor's principal value of largest size. A coupling is the size of eQVzz/h, for the isotope's tabulated quadrupole moment Q (Stone, IAEA, INDC(NDS)-0833, 2021). A site's number counts its element's sites in the structure's order.", "Spin–orbit coupling is left out, which can move the gradients at and beside Np and W. In our tests it moved some heavy elements' by next to nothing, and Bi's in Bi₂Se₃ by over half.", "We haven't compared a gradient at W1 and W2 with measurement, so the known error doesn't cover it.", "The remaining notes are on the crystal's structure and ground state.", "The ground state's moments on neptunium are the spins alone, without the orbital moments that spin–orbit coupling brings. The real moments on neptunium, and their order, may be quite different, or they may vanish.", "With spin–orbit coupling a gap in r²SCAN+U is usually too narrow, so it needn't be nearer the real one than the gap without.", "r²SCAN+U can choose the wrong magnetic order, or give one to a crystal that really has none."], "caution": "The crystal's structure or ground state is in some doubt; see the notes after the results.", "structure": {"cell": {"a": 5.324, "c": 11.463}, "sites": [["Na", "2a", 0, 0, 0], ["Np", "2c", 0, 0.5, 0.25], ["W", "2b", 0, 0, 0.5], ["W", "2d", 0, 0.5, 0.75], ["O", "8g", 0.1472, 0.236, 0.4122], ["O", "8g", 0.1558, 0.7376, 0.8337]], "relaxed_in": "r²SCAN+U (U = 1 eV on Np and 3 eV on W)", "starting_structure": "a calculated one from the Open Quantum Materials Database"}, "values": {"sites": {"Na": {"Vzz_1e21_V_per_m2": -0.29, "asymmetry": 0.26, "Vzz_axis": "along c", "isotope": "23Na", "quadrupole_coupling_size_MHz": 0.733, "highest_NQR_line_MHz": 0.371}, "Np": {"Vzz_1e21_V_per_m2": null}, "W1": {"Vzz_1e21_V_per_m2": 5.81, "asymmetry": 0.34}, "W2": {"Vzz_1e21_V_per_m2": 21.4, "asymmetry": 0.03}, "O1": {"Vzz_1e21_V_per_m2": 2.76, "asymmetry": 0.31, "isotope": "17O", "quadrupole_coupling_size_MHz": 1.71, "highest_NQR_line_MHz": 0.504}, "O2": {"Vzz_1e21_V_per_m2": 2.6, "asymmetry": 0.28, "isotope": "17O", "quadrupole_coupling_size_MHz": 1.61, "highest_NQR_line_MHz": 0.475}}}, "ground_state": {"method": "r²SCAN+U", "program": "dft", "energy_above_hull_meV_per_atom": 0, "magnetic_order": "ferromagnetic", "kind_of_order_is_decided_in_this_method": false}, "notes_on_the_results": {"notes": ["In 10²¹ V/m², Vzz comes out as −18.2 (asymmetry 0.38) at Np. That isn't given as a value, since the f shell may be partly filled, and this calculation can't be relied on for which of its orbitals are filled.", "The gradients are those of the magnetic state, whose order, uneven filling of the orbitals or slight distortion can give a site a gradient or an asymmetry that the structure's symmetry forbids. Where it makes a site's atoms differ, the largest is given. Vzz runs from +2.67 to +2.76 at O1. An NQR line leaves out the hyperfine field of that order, which would split it.", "The remaining notes are on the crystal's structure and ground state.", "The magnetic order is undecided, since the lowest states are too close to rank with confidence.", "The gap depends on the order: in r²SCAN+U and on the same k-points, another state, with opposed spins and no net moment, has a gap that is 0.15 eV wider.", "An order of the f orbitals strains the crystal by up to 0.4% and shifts atoms by up to 0.02 Å, which is averaged out in the structure that is given.", "The electrons with a U may settle in several states, and this is the lowest that a search found in this cell."]}, "run_times": {"this_property": ["r²SCAN+U single point with electric field gradients (12 atoms, 256 k-points, spin-polarised): 59 s on 16 vCPUs (Intel Xeon)."]}}